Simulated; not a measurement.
{"formula": "Y3ZnSn2", "space_group": "Pnma", "property": "relaxed structure and formation energy", "method": {"name": "r²SCAN", "program": "dft", "known_error": "On alloys and other crystals with few anions or none in our tests, it missed measured formation enthalpies by 0.05 eV per atom and volumes by 1.5% on average. Its competing phases and elements may have used any of our builds. Put on one zero, their energies agreed within 0.13 meV per atom in nine of ten, but about one magnetic run in fifty ended in another state."}, "notes": ["A learned potential took the relaxation's first steps, and DFT finished it. No distortion of lower symmetry was looked for, except any that an order of spins or orbitals brings, so the crystal may be unstable against one.", "The values with spin–orbit coupling rest on a further run, with no atom moved and the spins started along c. All the others leave it out.", "The hull is built from a list of measured and predicted phases of these elements, in the same method. Most of those were relaxed by a learned potential and then loosely by DFT, which in a few left the potential's cell as it was.", "In our tests the cohesive energies of 22 transition metals missed by 0.4 eV per atom on average, and a compound carries its elements' errors in proportion.", "The states at the Fermi level are averaged over about 0.1 eV.", "A label such as Y1 counts that element's sites, in the structure's order.", "The formation energy is relative to hcp Y (ferromagnetic in r²SCAN, unlike the real metal; the moments lower that metal by about 40 meV per Y atom), hcp Zn and grey Sn.", "Our list of phases has no other structure of this formula, so none was compared.", "r²SCAN puts grey tin, the reference for Sn, about 0.1 eV per atom too far below white tin, the metal (against the real difference in Mehl et al., arXiv:2010.07168). So a metal's formation energy can be about 0.1 eV too high for each Sn atom, as our fit to measured intermetallics also finds, with a wide scatter. That changes its energy above the hull only where elemental Sn is a competing phase."], "caution": "Some of these results are doubtful; see the notes after them.", "structure": {"cell": {"a": 12.039, "b": 4.434, "c": 11.856}, "sites": [["Y", "4c", 0.0516, 0.25, 0.1247], ["Y", "4c", 0.2115, 0.25, 0.7994], ["Y", "4c", 0.3694, 0.25, 0.0645], ["Zn", "4c", 0.1424, 0.25, 0.3555], ["Sn", "4c", 0.3127, 0.25, 0.5038], ["Sn", "4c", 0.4834, 0.25, 0.8203]], "relaxed_in": "r²SCAN", "before_relaxation": {"source": "a guess, made by putting other elements into a known structure and scaling its cell", "space_group": "Pnma", "cell": {"a": 12.258, "b": 4.418, "c": 11.813}, "sites": [["Y", "4c", 0.0528, 0.25, 0.1187], ["Y", "4c", 0.2081, 0.25, 0.7985], ["Y", "4c", 0.3753, 0.25, 0.0652], ["Zn", "4c", 0.1421, 0.25, 0.352], ["Sn", "4c", 0.3043, 0.25, 0.502], ["Sn", "4c", 0.4766, 0.25, 0.8166]]}}, "values": {"formation_energy_eV_per_atom": -0.744, "energy_above_hull_meV_per_atom": 37, "cohesive_energy_eV_per_atom": 4.14, "band_gap_eV": 0.0, "states_at_fermi_level_per_eV_per_atom": 0.51, "unenhanced_sommerfeld_coefficient_mJ_per_K2_per_mol_of_atoms": 1.2, "density_g_per_cm3": 5.98, "volume_Å3_per_atom": 26.37, "magnetic_order": "ferromagnetic", "kind_of_order_is_decided_in_this_method": false, "net_moment_μB_per_formula_unit": 0.36, "formation_energy_with_spin_orbit_eV_per_atom": -0.746, "band_gap_with_spin_orbit_eV": 0.0, "states_at_fermi_level_with_spin_orbit_per_eV_per_atom": 0.51, "dimensions_of_bonding": 3, "is_polar": false, "nearest_neighbours_Å": {"Zn–Sn": 2.7, "Y–Zn": 2.91, "Y–Sn": 3.09}, "neighbours": {"Y1": "1 Zn at 2.95 Å, 5 Sn (2 at 3.10, 2 at 3.24 and 1 at 3.25 Å) and 5 Y (1 at 3.89, 2 at 3.90 and 2 at 3.97 Å)", "Y2": "2 Zn at 2.91 Å, 5 Sn (4 at 3.09 to 3.30 and 1 at 3.71 Å) and 3 Y (1 at 3.67 and 2 at 3.69 Å)", "Y3": "5 Sn (2 at 3.15 and 3 at 3.20 Å), 3 Zn (2 at 3.33 and 1 at 3.42 Å) and 4 Y (1 at 3.67, 2 at 3.69 and 1 at 3.89 Å)", "Zn": "3 Sn (1 at 2.70 and 2 at 2.72 Å) and 6 Y (3 at 2.91 to 2.95 and 3 at 3.33 to 3.42 Å)", "Sn1": "1 Zn at 2.70 Å and 8 Y (7 at 3.10 to 3.30 and 1 at 3.71 Å)", "Sn2": "2 Zn at 2.72 Å (109° apart) and 7 Y at 3.09 to 3.28 Å"}, "lowest_mixture_of_other_formulas": [{"formula": "Y5Sn4", "space_group": "Pnma", "share_of_atoms": 0.75, "formation_energy_eV_per_atom": -0.891, "structure_is_from": "the Materials Project"}, {"formula": "YZn2", "space_group": "Imma", "share_of_atoms": 0.25, "formation_energy_eV_per_atom": -0.453, "structure_is_by_analogy": true}], "energy_above_that_mixture_meV_per_atom": 37}, "notes_on_the_results": {"notes": ["The magnetic order is undecided, since the lowest states are too close to rank with confidence. DFT often gives a metal weak moments that the real one lacks, so this one's may not be real."]}, "run_times": {"relaxation_and_ground_state": ["The learned potential PET-MAD, first guess at the structure, which DFT may not use (24 atoms): 17 s on 4 vCPUs (Intel Xeon).", "r²SCAN single point (24 atoms, 20 k-points, spin-polarised): 2.3 min on 4 vCPUs (Intel Xeon).", "r²SCAN single point, 14 runs: from 11 s (24 atoms, 72 k-points, light settings) to 4.4 min (24 atoms, 72 k-points, spin-polarised, light settings) on 16 vCPUs (Intel Xeon), summing to 19 min.", "r²SCAN relaxation, 2 runs (24 atoms, 6 steps): 40 s (84 k-points) and 1.7 min (72 k-points, spin-polarised) on 16 vCPUs (Intel Xeon).", "r²SCAN single point with band energies (24 atoms, 144 k-points, bands at 74 k-points, spin-polarised): 3.0 min on 16 vCPUs (Intel Xeon).", "r²SCAN single point with density of states (24 atoms, 32 k-points, 256-point k-mesh for the density of states, spin-polarised): 1.9 min on 16 vCPUs (Intel Xeon).", "r²SCAN+SOC single point with density of states (24 atoms, 32 k-points, 256-point k-mesh for the density of states): 3.8 min on 16 vCPUs (Intel Xeon).", "Together these used 8.1 vCPU-hours."]}}